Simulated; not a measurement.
{"formula": "C12H12AlCl2N", "space_group": "P2_1", "property": "spin–orbit splittings at the band edges", "method": {"name": "r²SCAN with spin–orbit coupling", "program": "dft", "known_error": "In our tests on 11 semiconductors with no atom heavier than tellurium, r²SCAN's split-off energies were typically 5% under the measured ones (in Carrier and Wei, arXiv:cond-mat/0403409), while its gaps are usually too narrow, and its spin splittings have had only one test against measurement (Sakano et al., arXiv:1205.3005)."}, "notes": ["The bands, and so the gap, were made self-consistent with spin–orbit coupling, with no atom moved.", "Coordinates of k are in the reciprocal axes of the conventional cell.", "The remaining notes are on the crystal's structure and ground state.", "In a crystal of molecules, the gap in r²SCAN+rVV10 was typically 35 to 45% narrower than by G₀W₀ in our tests."], "values": {"r²SCAN_gap_without_the_coupling_eV": 3.27, "r²SCAN_gap_with_the_coupling_eV": 3.27, "valence_top_at": "near k = (0.13, 0, −0.21)", "conduction_bottom_at": "near k = (0.21, 0, 0.21)", "valence_spin_splitting_meV": 0, "conduction_spin_splitting_meV": 0}, "structure": {"cell": {"a": 6.241, "b": 10.619, "c": 9.571, "beta": 105.22}, "sites": [["N", "2a", 0.1131, 0.0016, 0.2646], ["H", "2a", 0.0872, 0.4933, 0.5889], ["H", "2a", 0.1371, 0.8029, 0.2415], ["H", "2a", 0.1655, 0.4278, 0.2266], ["H", "2a", 0.1126, 0.0672, 0.7112], ["H", "2a", 0.1698, 0.3948, 0.9734], ["H", "2a", 0.2044, 0.5782, 0.7507], ["H", "2a", 0.1958, 0.41, 0.7526], ["H", "2a", 0.2443, 0.861, 0.4209], ["H", "2a", 0.3965, 0.8845, 0.2901], ["H", "2a", 0.3184, 0.8369, 1.0095], ["H", "2a", 0.3579, 0.8265, 0.762], ["H", "2a", 0.4378, 0.2104, 0.7935], ["Al", "2a", 0.3028, 0.1435, 0.3689], ["C", "2a", 0.0477, 0.4786, 0.1425], ["C", "2a", 0.0516, 0.4605, 0.9974], ["C", "2a", 0.1089, 0.4954, 0.7054], ["C", "2a", 0.0962, 0.0246, 0.1103], ["C", "2a", 0.1068, 0.0562, 0.8229], ["C", "2a", 0.2307, 0.8789, 0.307], ["C", "2a", 0.2494, 0.1119, 0.0793], ["C", "2a", 0.2592, 0.124, 0.9324], ["C", "2a", 0.3863, 0.1855, 0.1926], ["C", "2a", 0.4223, 0.205, 0.9037], ["C", "2a", 0.4425, 0.7746, 0.9867], ["C", "2a", 0.4644, 0.7671, 0.8438], ["Cl", "2a", 0.0866, 0.2651, 0.4466], ["Cl", "2a", 0.4546, 0.5705, 0.4483]], "relaxed_in": "r²SCAN+rVV10", "starting_structure": "a measured one from the Crystallography Open Database"}, "ground_state": {"method": "r²SCAN+rVV10", "program": "dft", "energy_above_hull_meV_per_atom": 177, "magnetic_order": "none"}, "notes_on_the_results": {"notes": ["Without the coupling, neither edge is a threefold level that lies clear of the other bands, so no split-off energy is given.", "Spins at the valence edge: the band's two branches lie within 1 meV of each other. The edge lies 0.165 Å⁻¹ from Γ, where time reversal makes them meet, and 6.3 meV higher than the band there. That is more than the splitting, so the edge has been moved by something else, and no linear coefficient describes it.", "Spins at the conduction edge: the band's two branches lie within 1 meV of each other. The edge is a valley away from the k-points at which time reversal makes them meet, so it has no linear coefficient.", "The remaining notes are on the crystal's structure and ground state.", "Its volume ends 7% smaller than in the measured structure from which it began. The calculation leaves out thermal and zero-point expansion."]}, "run_times": {"this_property": ["r²SCAN single point, 2 runs (56 atoms): 11 s (20 k-points) and 16 s (60 k-points) on 16 vCPUs.", "r²SCAN single point with band energies, 3 runs (56 atoms, 20 k-points): from 24 s (bands at 76 k-points) to 41 s (bands at 48 k-points) on 16 vCPUs, summing to 95 s.", "r²SCAN+SOC single point with band energies (56 atoms, 20 k-points, with a search for the band edges over many further k-points): 1.7 min on 16 vCPUs (AMD EPYC).", "Together these used 59 vCPU-minutes."]}}